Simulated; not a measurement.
{"series": "Capture at the (+1/0) level of Cu_i in silicon, alone and with a neighbouring defect", "what_changes": "the neighbour", "about": "These values are gathered from the members' own records, and the series may have further members that aren't given here. A pair of members is compared in the methods that have both. The methods disagree on it if two put it in opposite orders, each by more than any stated margin, and it's otherwise too close to tell if one is within that margin. Signs are counted likewise. A percentage is null where the mean size is within the margin. Agreement between methods doesn't show that they're right.", "quantities": [{"quantity": "the level above the valence band, in eV", "methods_and_checks": ["DFT, in supercells of 120 to 224 sites, with the screened hybrid HSE06, r²SCAN with 1/ε∞ of exact exchange (DD-r²SCAN), the middle-range hybrid HISS and plain r²SCAN. Each has its own band edges and its own curves, along the line between the two charges' minima. A small v is a vacancy. HSE06's levels passed their lab check, missing 55 measured ones, mostly in Si, Ge and GaN, by 0.13 eV on average (10% of the gap), while HISS's and r²SCAN's failed it. HSE06's differences within a host missed by 0.14 eV, nearly their own mean size, its only three in oxides were about 0.4 eV too shallow, and no gate oxide or silicon nitride was checked."], "members": [{"member": "Cu_i", "note": "Its own record has further notes.", "DD-r²SCAN": 0.96, "HISS": 1.32, "r²SCAN": 0.65}, {"member": "C_Si–Cu_i", "note": "0 is never the stable charge. Its own record has further notes.", "HSE06": 1.01, "DD-r²SCAN": 0.92, "HISS": 1.29, "r²SCAN": 0.63}, {"member": "Zn_Si–Cu_i", "note": "Its own record has further notes. It's outside the gap in r²SCAN.", "HSE06": 0.06, "DD-r²SCAN": 0.05, "HISS": 0.16, "r²SCAN": -0.06}, {"member": "Ge_Si–Cu_i", "note": "Its own record has further notes.", "HSE06": 1.05, "DD-r²SCAN": 0.97, "HISS": 1.34, "r²SCAN": 0.67}, {"member": "Sn_Si–Cu_i", "note": "Its own record has further notes.", "HSE06": 1.07, "DD-r²SCAN": 0.99, "HISS": 1.35, "r²SCAN": 0.68}]}, {"quantity": "the mean of the two charges' relaxation energies, in eV", "methods_and_checks": ["DFT, in supercells of 120 to 224 sites, with the screened hybrid HSE06, r²SCAN with 1/ε∞ of exact exchange (DD-r²SCAN), the middle-range hybrid HISS and plain r²SCAN. Each has its own band edges and its own curves, along the line between the two charges' minima. A small v is a vacancy. These missed their lab check: 20 in HSE06, mostly in GaN, were too large by 0.17 eV on average (53% of their mean), as an offset and not a factor, though changes within a host were good to 28%."], "members": [{"member": "Cu_i", "note": "Its own record has further notes.", "HSE06": 0.01, "DD-r²SCAN": 0.01, "HISS": 0.01, "r²SCAN": 0.01}, {"member": "C_Si–Cu_i", "note": "0 is never the stable charge. Its own record has further notes.", "HSE06": 0.03, "DD-r²SCAN": 0.03, "HISS": 0.03, "r²SCAN": 0.02}, {"member": "Zn_Si–Cu_i", "note": "Its own record has further notes. DD-r²SCAN's rests on an extended curve.", "DD-r²SCAN": 0.08, "HISS": 0.14, "r²SCAN": 0.02}, {"member": "Ge_Si–Cu_i", "note": "Its own record has further notes.", "HSE06": 0.01, "DD-r²SCAN": 0.01, "HISS": 0.01, "r²SCAN": 0.01}, {"member": "Sn_Si–Cu_i", "note": "Its own record has further notes.", "HSE06": 0.01, "DD-r²SCAN": 0.01, "HISS": 0.01, "r²SCAN": 0.01}]}, {"quantity": "the classical barrier to capturing an electron, in eV, where the level is in the gap and the curves give one under 2.5", "methods_and_checks": ["DFT, in supercells of 120 to 224 sites, with the screened hybrid HSE06, r²SCAN with 1/ε∞ of exact exchange (DD-r²SCAN), the middle-range hybrid HISS and plain r²SCAN. Each has its own band edges and its own curves, along the line between the two charges' minima. A small v is a vacancy. These missed their lab check: half of 16 in HSE06 were 0.12 to 2.3 eV where the measured activation energy is under 0.09, so a high one doesn't show that the real capture is slow."], "members": [{"member": "Cu_i", "note": "Its own record has further notes. DD-r²SCAN's rests on an extended curve."}, {"member": "C_Si–Cu_i", "note": "0 is never the stable charge. Its own record has further notes. HSE06's is 0.1 to 0.3, by where the extension begins."}, {"member": "Zn_Si–Cu_i", "note": "Its own record has further notes. HSE06's is 1.8 to over 2.5, by where the extension begins. HISS's rests on an extended curve. In HSE06 the range of the electron's barrier includes an extension from a point at which two orbitals seem to mix, which tends to be too high."}, {"member": "Ge_Si–Cu_i", "note": "Its own record has further notes. HSE06's, DD-r²SCAN's and HISS's rest on an extended curve."}, {"member": "Sn_Si–Cu_i", "note": "Its own record has further notes. HSE06's, DD-r²SCAN's, HISS's and r²SCAN's rest on an extended curve."}]}, {"quantity": "the classical barrier to capturing a hole, in eV, where the level is in the gap and the curves give one under 2.5", "methods_and_checks": ["DFT, in supercells of 120 to 224 sites, with the screened hybrid HSE06, r²SCAN with 1/ε∞ of exact exchange (DD-r²SCAN), the middle-range hybrid HISS and plain r²SCAN. Each has its own band edges and its own curves, along the line between the two charges' minima. A small v is a vacancy. These missed their lab check: half of 16 in HSE06 were 0.12 to 2.3 eV where the measured activation energy is under 0.09, so a high one doesn't show that the real capture is slow."], "members": [{"member": "Cu_i", "note": "Its own record has further notes. HSE06's is over 2.5."}, {"member": "C_Si–Cu_i", "note": "0 is never the stable charge. Its own record has further notes. HSE06's is over 2.5. r²SCAN's rests on an extended curve."}, {"member": "Zn_Si–Cu_i", "note": "Its own record has further notes. DD-r²SCAN's and HISS's rest on an extended curve.", "HSE06": 0.0, "DD-r²SCAN": 0.0, "HISS": 0.0}, {"member": "Ge_Si–Cu_i", "note": "Its own record has further notes. HSE06's is over 2.5."}, {"member": "Sn_Si–Cu_i", "note": "Its own record has further notes. HSE06's is over 2.5."}]}]}